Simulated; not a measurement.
{"formula": "VCl2", "space_group": "P-3m1", "property": "relaxed structure and ground state", "method": {"name": "PBE", "program": "VASP 6.6.1", "in_general": "The crystal is relaxed with density functional theory in VASP, a plane-wave PAW code, using PBE, a GGA functional, with spin. DFT starts from a learned potential's guess (PET-MAD or PET-OMat) where that lies near the starting structure, and from the starting structure too where the guess goes far. A few collinear magnetic orders are tried wherever a moment survives, and the relaxation keeps the starting symmetry unless such an order lowers it. All this is at 0 K, for perfectly ordered crystals, without zero-point energy, spin–orbit coupling, a Hubbard U or long-range dispersion forces. VASP gives the energies, forces and stresses, and our own optimiser moves the atoms and the cell, with the stress corrected for the finite cutoff."}, "caution": "Some of these results are doubtful; see the notes after them.", "structure": {"cell": {"a": 3.533, "c": 6.863}, "sites": [["V", "1a", 0, 0, 0], ["Cl", "2d", "1/3", "2/3", 0.2046]], "relaxed_in": "PBE", "starting_structure": "a calculated one from the Materials Project", "before_relaxation": {"space_group": "P-3m1", "cell": {"a": 3.639, "c": 6.091}, "sites": [["V", "1a", 0, 0, 0], ["Cl", "2d", "1/3", "2/3", 0.2217]]}}, "values": {"volume_Å3_per_atom": 24.73, "density_g_per_cm3": 2.73, "formation_energy_eV_per_atom": -1.221, "band_gap_eV": 1.54, "least_direct_gap_eV": 1.54, "magnetic_order": "antiferromagnetic", "net_spin_moment_μB_per_formula_unit": 0.0, "largest_atomic_spin_moment_μB": 2.32}, "measured": ["Measured at an unlisted temperature: a = 3.600 Å and c = 5.830 Å (Acta Chemica Scandinavica 13, 2146, 1959; COD 1528165). The relaxed volume is 13.4% larger. Only the cell is compared, since that entry's coordinates are uncertain."], "notes_on_the_results": {"notes": ["Relaxed VCl₂: space group P-3m1, 3 atoms in the primitive cell, 24.73 Å³ per atom, 2.73 g/cm³", "Neighbours: V has 6 Cl at 2.48 Å [VCl₆ octahedron]. Cl has 3 V at 2.48 Å. The shortest V–V distance is 3.53 Å.", "The strongest bonds, judged by their lengths, form layers, and the shortest contact between those is Cl–Cl at 4.54 Å.", "Formation energy: −1.221 eV per atom, from bcc V (space group Im-3m) and Cl₂ molecules.", "Magnetism: antiferromagnetic, with no net moment. Spins are opposed in 2/3 of the V–V pairs at 3.53 Å. The spins form (110) layers 1.8 Å apart, two up and two down. The moments within atomic spheres, whose radii are about 0.4 of each atom's shortest bond and so grow with it, are V ±2.32 μB.", "This is the lowest state found from 14 collinear starts. On the structure relaxed from parallel spins, rougher runs with fewer k-points give the states these energies in meV per V, by the share of V–V pairs that are opposed: this order (2/3 at 3.66 Å, 1/3 at 6.33 Å and none at 6.61 Å), −48; 2/3 at 3.66 Å, 1/3 at 6.33 Å and half at 6.61 Å, −48; 2/3 at 3.66 Å, 1/3 at 6.33 Å and all at 6.61 Å, −48; 2/3 at 3.66 Å, 2/3 at 6.33 Å and none at 6.61 Å, −46; parallel, 0. With each relaxed and with the full k-points, this state lies 90 meV per V below parallel spins. The list leaves out further states, from −46 up.", "By our own fit to the orders' energies, the V–V pairs at 3.66 Å favour opposed spins, yet this order has 1/3 of them parallel. So a non-collinear order, which this search leaves out, is likely to be lower on the undistorted crystal, although this order's distortion can make up for that.", "This order strains the crystal by up to 1.0% and shifts atoms by up to 0.08 Å, which is averaged out in the structure above.", "Band gap (PBE): 1.54 eV, direct. That is in the zone of the magnetic cell, which is 4 times as large as the crystal's primitive cell and folds its bands."]}, "run_times": {"this_calculation": ["VASP, PBE single point, 21 runs (light settings): from 7 s (3 atoms, 75 k-points) to 2.4 min (12 atoms, 36 k-points, spin-polarised) on 16 vCPUs, summing to 14 min.", "The learned potential PET-OMat, finite-difference Hessian to precondition DFT's relaxation, 8 runs: from 9 s (12 atoms) to 10 s (6 atoms) on 4 vCPUs (AMD EPYC), summing to 79 s.", "VASP, PBE relaxation, 8 runs (spin-polarised): from 61 s (3 atoms, 320 k-points, 3 steps) to 7.4 min (12 atoms, 3×3×3 k-mesh, 7 steps) on 16 vCPUs (AMD EPYC), summing to 26 min.", "VASP, PBE single point with band energies (12 atoms, 80 k-points, bands at 261 k-points, spin-polarised): 17 min on 16 vCPUs (AMD EPYC).", "Together these used 15 vCPU-hours."]}}